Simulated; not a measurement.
{"title": "On bare β-Ga₂O₃(010), BCl₃ converts the oxide: one Ga atom leaves with Cl ligands, and the rest of the reagent stays", "sort": "conversion", "process": "A model of a step in thermal atomic layer etching. Materials and reagents are varied systematically, so this pair needn't be a known or workable etch.", "surface": "bare β-Ga₂O₃(010). The reacting atom is one of the top Ga atoms, chosen for its low coordination. It starts with 3 O as neighbours.", "notation": "Each energy is that of its equation's right side less the left, so it's negative where energy is released. What isn't in square brackets is a gas.", "series": [{"series": "On oxides, BCl₃ converts the oxide: a metal atom leaves with Cl ligands, and the rest of the reagent stays", "what_changes": "the surface", "here": "bare β-Ga₂O₃(010)"}, {"series": "On bare β-Ga₂O₃(010), a reagent converts the oxide: one Ga atom leaves with Cl ligands, and the rest of the reagent stays", "what_changes": "the reagent", "here": "BCl₃"}], "method": {"slab": "The slab was cut from the bulk crystal, with 6 planes, of which the lowest 2 are held. Its back is bare and relaxed. For this record DFT relaxed all but the 40 held atoms of the slab's 120 (Ga₄₈O₇₂), in a periodic cell of 11.59 by 12.21 Å at 104° (1.37 nm²) that is 27.5 Å high.", "dft": "Plane-wave PAW DFT in our DFT code, with a cutoff of 570 eV (around which the plane waves fade out), the Γ point alone, Gaussian smearing of 0.02 eV and a dipole correction. Each gas is one molecule in a box, at the same cutoff. Structures were converged on r²SCAN+rVV10's own forces, to 0.03 eV/Å unless a doubt says otherwise, by our optimiser, in which a learned potential only chooses the next point. Each energy is then a single point with a search for lower electronic states, magnetic ones included. The values in HSE06-D3(BJ), rev-vdW-DF2, RPBE and ωB97M-V are such single points on r²SCAN+rVV10's structures, and not those methods' own minima or saddles. RPBE has no dispersion term, so can put a state that dispersion binds, as it does a large adsorbed molecule, far too high.", "search": "Each changed surface was searched with the potential PET-MAD-S 1.6, learned from r²SCAN without spin, with D3(BJ) added, in 432 relaxations from random starts, short hot dynamics, ligands placed anew and hops of anions. Only forms in which every ligand is whole and bonded to some metal atom or the new centre, and no other metal atom has moved by over 1.6 Å, were counted. Those counts include a deeper search, from new starts and with more moves of anions, for the surface with 1 B in place of its Ga atom. Molecules' shapes and spins were searched with the learned potential OrbMol-v2. DFT relaxed the lowest one or few of each, and its own lowest is given. A lower form may exist."}, "known_errors": ["This sort of step hasn't been checked against measurements on surfaces.", "A search with twice the effort and another seed led DFT to a form of one of the changed surfaces over 0.1 eV lower in 11 of 46 repeated cases (by up to 1.33 eV). Those repeats were made without any deeper search. On halides, slabs with 1.5 to 2.1 times the atoms changed 12 cases' energies by 0.076 eV on average (2.1% of their mean size), and by at most 0.22. VASP, on the same structures and where it found the same total moments, changed 26 cases' energies by 0.035 eV on average (1.3% of their mean size), and by at most 0.18. A finer k-mesh changed 24 cases' energies by 0.007 eV on average (0.2% of their mean size), and by at most 0.08.", "With two or more ligands on the atom, one search alone can miss a far lower form. ", "Molecules and crystals passed our check of the changes between like cases, against measured or tabulated enthalpies, which include the vibrations that these energies lack. r²SCAN+rVV10's mean errors, with their shares of the enthalpies' mean size, were 0.17 eV (5%) for 19 sublimations of halides, 0.10 eV (9%) for 13 gaseous dimers and adducts, 0.31 eV (33%) for 9 gas reactions that each exchange two to four F for Cl (half of it from InF₃ alone) and 0.33 eV (35%) for 4 reactions that form gaseous acetylacetonates. In the first two groups its values mostly lie above the enthalpies. On r²SCAN+rVV10's structures the four shares were 4, 8, 50 and 52% in HSE06-D3(BJ); 11, 10, 39 and 46% in rev-vdW-DF2; 43, 42, 41 and 53% in RPBE; 4, 5, 35 and 24% in ωB97M-V.", "Energies are electronic ones, extrapolated to no smearing, with no zero-point, thermal or entropy terms and no spin–orbit coupling. They hold for this slab and coverage, and the slab's size wasn't varied for this case.", "These are differences between minima. No barrier was calculated, nor any decomposition of the ligands, and each gas is the one written molecule, though some would condense or form larger ones.", "A conversion counts from the free reagent and the bare surface, so it includes the binding of all that stays. The merely adsorbed reagent may lie far lower, so a negative value doesn't show that the oxide is etched."], "values": [{"quantity": "energy of the conversion", "definition": "[the starting surface] + BCl₃ → [the surface with 1 B in place of its Ga atom] + GaCl₃", "eV": {"r²SCAN+rVV10": -2.28, "HSE06-D3(BJ)": -2.31, "rev-vdW-DF2": -2.35, "RPBE": -2.58, "ωB97M-V": -2.46}, "agreement": "The 4 methods with dispersion agree on the sign, and span 0.18 eV, or 8% of r²SCAN+rVV10's value. RPBE, without dispersion, has the same sign as r²SCAN+rVV10."}], "states": {"about": "All of these are r²SCAN+rVV10's, unless a key names another method. An atom's number is its place in the cell, and a bonded neighbour is any atom within about 1.3 times the sum of the covalent radii. A slab's gap and edges are those of the whole thin slab at its k-points, surface states and underside included, so they aren't the material's own. Where a molecule has no bound empty level, its LUMO is a state of its box. The dipole is the whole cell's, and is positive where its positive end is on top. Numbers differ from state to state. Positions are those of the reacting atom, its ligands and their bonded neighbours, or of the atoms around a vacancy, with the vacuum along +z.", "each": [{"state": "the starting surface", "formula": "Ga₄₈O₇₂", "bonded_neighbours_Å": {"Ga104": "O111 1.73, O116 1.79, O98 1.83"}, "bonds_that_tie_it_to_the_surface_Å": {"Ga104": [1.73, 1.79, 1.83]}, "bader_charges_e": {"Ga104": 1.85}, "gap_eV": {"r²SCAN+rVV10": 1.92, "HSE06-D3(BJ)": 3.11}, "band_edges_from_the_vacuum_eV": {"r²SCAN+rVV10": {"highest_filled": -6.41, "lowest_empty": -4.48}, "HSE06-D3(BJ)": {"highest_filled": -7.19, "lowest_empty": -4.08}}, "dipole_e_Å": 0.0, "positions_Å": "O98 4.44 11.78 12.22; Ga104 4.29 10.41 13.43; O111 2.68 9.92 13.80; O116 5.84 9.57 13.76"}, {"state": "BCl₃", "formula": "BCl₃", "bonded_neighbours_Å": {"B1": "Cl4 1.74, Cl3 1.74, Cl2 1.74"}, "bader_charges_e": {"B1": 2.12, "Cl4": -0.71}}, {"state": "the surface with 1 B in place of its Ga atom", "formula": "Ga₄₇BO₇₂", "bonded_neighbours_Å": {"B120": "O110 1.34, O115 1.42, O98 1.44"}, "bonds_that_tie_it_to_the_surface_Å": {"B120": [1.34, 1.42, 1.44]}, "bader_charges_e": {"B120": 2.41}, "gap_eV": {"r²SCAN+rVV10": 1.94, "HSE06-D3(BJ)": 3.13}, "band_edges_from_the_vacuum_eV": {"r²SCAN+rVV10": {"highest_filled": -6.45, "lowest_empty": -4.5}, "HSE06-D3(BJ)": {"highest_filled": -7.23, "lowest_empty": -4.1}}, "dipole_e_Å": -0.03, "positions_Å": "O98 4.45 11.60 12.35; O110 3.17 9.97 13.58; O115 5.57 9.79 13.50; B120 4.36 10.46 13.21"}, {"state": "GaCl₃", "formula": "GaCl₃", "bonded_neighbours_Å": {"Ga1": "Cl4 2.10, Cl3 2.10, Cl2 2.10"}, "bader_charges_e": {"Ga1": 1.61, "Cl2": -0.54, "Cl3": -0.54, "Cl4": -0.54}, "homo_lumo_gap_eV": {"r²SCAN+rVV10": 5.66, "HSE06-D3(BJ)": 6.61}, "positions_Å": "Ga1 7.93 8.04 7.93; Cl2 7.78 6.52 9.37; Cl3 6.42 9.49 7.78; Cl4 9.58 8.11 6.63"}]}, "run_times": ["r²SCAN+rVV10 relaxation in our DFT code, with the learned potential PET-MAD choosing the steps, 2 runs (120 atoms): 58 to 80 s each on 16 vCPUs (AMD EPYC).", "r²SCAN+rVV10 single point in our DFT code, with a search for lower electronic states, 2 runs (120 atoms): 66 to 97 s each on 16 vCPUs (AMD EPYC).", "search for low forms with the learned potential PET-MAD and D3(BJ), 4 runs (120 to 122 atoms): 1,278 to 3,178 s each on 16 vCPUs (AMD EPYC, Intel Xeon).", "search for low forms with the learned potential PET-MAD and D3(BJ) (120 atoms): 2,287 s on 32 vCPUs (AMD EPYC).", "rev-vdW-DF2 single point in our DFT code, with a search for lower electronic states, 2 runs (120 atoms): 42 to 80 s each on 16 vCPUs (AMD EPYC).", "RPBE single point in our DFT code, with a search for lower electronic states, 2 runs (120 atoms): 30 to 62 s each on 16 vCPUs (AMD EPYC).", "HSE06-D3(BJ) single point in our DFT code, with a search for lower electronic states (120 atoms): 12 s on one H200.", "ωB97M-V single point in our DFT code, with a search for lower electronic states, 2 runs (120 atoms): 27 to 31 s each on one H200.", "search for a molecule's low forms with the learned potential OrbMol-v2, 2 runs (4 atoms): 10 to 20 s each on 8 vCPUs (AMD EPYC).", "r²SCAN+rVV10 relaxation of a molecule in our DFT code, with the learned potential OrbMol-v2 choosing the steps, 2 runs (4 atoms): 14 to 19 s each on 16 vCPUs (AMD EPYC).", "r²SCAN+rVV10 single point of a molecule in our DFT code, with a search for lower electronic states, 2 runs (4 atoms): 33 to 34 s each on 8 vCPUs (AMD EPYC).", "rev-vdW-DF2 single point of a molecule in our DFT code, with a search for lower electronic states, 2 runs (4 atoms): 19 to 20 s each on 8 vCPUs (AMD EPYC).", "RPBE single point of a molecule in our DFT code, with a search for lower electronic states, 2 runs (4 atoms): 12 to 15 s each on 8 vCPUs (AMD EPYC).", "HSE06-D3(BJ) single point of a molecule in our DFT code, with a search for lower electronic states, 2 runs (4 atoms): 23 to 27 s each on 8 vCPUs (AMD EPYC).", "ωB97M-V single point of a molecule in our DFT code, with a search for lower electronic states, 2 runs (4 atoms): 56 to 93 s each on 8 vCPUs (AMD EPYC).", "HSE06-D3(BJ) single point in our DFT code, with a search for lower electronic states (120 atoms): 15 s on one H100."]}